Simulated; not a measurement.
{"formula": "Ra2YCo3O7", "space_group": "P2/m", "property": "band gap", "method": {"name": "HSE06, without phonons or spin–orbit coupling", "program": "dft", "known_error": "In our tests HSE06 left no gap in two magnets that are measured to have one of about 1 eV or more."}, "notes": ["The calculation keeps the crystal's symmetry, so it could miss a gap that needs orbitals or charges to order, or atoms to pair.", "The remaining notes are on the crystal's structure and ground state.", "Nearly all the compounds of Ra from which the hull is built are copies of like elements' compounds, so a missing competing phase is likelier than usual.", "r²SCAN+U can choose the wrong magnetic order, or give one to a crystal that really has none.", "With a U, an order of the d orbitals can distort a crystal far more than it really does."], "caution": "The crystal's structure or ground state is in some doubt; see the notes after the results.", "structure": {"cell": {"a": 3.969, "b": 3.945, "c": 11.604, "beta": 90.42}, "sites": [["Ra", "2m", 0.0086, 0, 0.3178], ["Y", "1a", 0, 0, 0], ["Co", "1h", 0.5, 0.5, 0.5], ["Co", "2n", 0.4971, 0.5, 0.849], ["O", "1f", 0, 0.5, 0.5], ["O", "2m", 0.4974, 0, 0.8785], ["O", "2n", 0.0024, 0.5, 0.1207], ["O", "2n", 0.4949, 0.5, 0.6615]], "relaxed_in": "r²SCAN+U (U = 2.3 eV on Co)", "starting_structure": "a guess, made by putting other elements into another crystal's structure, with its cell estimated from like compounds, by learned potentials and a fit to DFT's volumes"}, "values": {"band_gap_eV": 0.0, "sizes_of_the_largest_moments_within_atomic_spheres_μB": {"Co": 2.45}}, "ground_state": {"method": "r²SCAN+U", "program": "dft", "energy_above_hull_meV_per_atom": 63, "band_gap_eV": 0.0, "band_gap_with_spin_orbit_eV": 0.0, "magnetic_order": "ferrimagnetic", "kind_of_order_is_decided_in_this_method": false}, "notes_on_the_results": {"notes": ["Neither spin has a gap at the Fermi level in HSE06.", "The remaining notes are on the crystal's structure and ground state.", "The crystal's structure is within 0.1 Å of space group Pmmm.", "The crystal's relaxation began in space group Pmmm with 13 atoms in the primitive cell, and didn't keep that symmetry.", "The magnetic order is undecided, since the lowest states are too close to rank with confidence.", "The crystal comes out as a metal with its U, which suits insulators: a U favours moments, and an order of charges or orbitals that would open a gap can be missed."]}, "run_times": {"this_property": ["HSE06 single point with band energies, 2 runs (13 atoms, 96 k-points, bands at 6 k-points, spin-polarised): 1.9 to 2.9 min each on 32 vCPUs.", "PBEsol+U single point, 2 runs (13 atoms, 12 k-points, spin-polarised): 17 s to 2.3 min each on 4 vCPUs.", "PBEsol+U search for the lowest filling of the orbitals (13 atoms, 12 k-points, spin-polarised, light settings): 2.7 min on 4 vCPUs (Intel Xeon).", "Together these used 2.9 vCPU-hours."]}}